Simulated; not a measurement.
{"formula": "La3Pd2Zn2Si4", "space_group": "Immm", "property": "optical response and colour of a metal", "method": {"name": "r²SCAN", "program": "dft", "known_error": "In our tests on 21 metals, its reflectance near 633 nm missed the measured one by 4 percentage points in the median, but by 19 to 28 in copper, TiN and AuAl₂, and in an earlier test by 38 in VN."}, "notes": ["The spectrum is that of independent particles, without local fields or spin–orbit coupling. The free electrons' damping isn't calculated, but taken as 0.1 eV. The transitions between bands are smeared by 0.1 eV, and their lifetimes, which would smooth peaks and dips, are left out.", "A reflectance is a flat surface's at normal incidence, and the colour is that of its mirror reflection in daylight. They and ε are means over polarisations. The film is free-standing and has that mean ε, and the sunlight is AM1.5G. The sphere is far smaller than the wavelength, and a value for a range is a mean over photon energy. The dip is the lowest clear local minimum from 390 to 750 nm, and its place is only rough.", "r²SCAN misplaces the f levels of La, so the transitions from or to them are unreliable.", "The lowest plasmon is taken as the first energy at which ε₁ rises through zero with an ε₂ under 2, or under 5 if that zero is sharp. The strongest peak of energy loss can lie far higher. Over 8 eV ε₁ often grazes zero, so the plasmon can be many eV wide, and another zero could have counted. Its energy hasn't been tested against measurement."], "structure": {"cell": {"a": 4.227, "b": 4.266, "c": 25.154}, "sites": [["La", "2a", 0, 0, 0], ["La", "4j", 0.5, 0, 0.3525], ["Pd", "4j", 0.5, 0, 0.0958], ["Zn", "4i", 0, 0, 0.2498], ["Si", "4i", 0, 0, 0.4521], ["Si", "4j", 0.5, 0, 0.1925]], "relaxed_in": "r²SCAN", "starting_structure": "a calculated one from the Open Quantum Materials Database"}, "values": {"unscreened_plasma_energy_of_free_electrons_eV": 2.7, "least_unscreened_plasma_energy_over_polarisations_eV": 2.07, "polarisation_of_plasmon_and_onset": "along b", "lowest_plasmon_eV": 13.74, "interband_onset_eV": null, "reflectance_percent": {"450 nm": 50, "550 nm": 50, "633 nm": 45, "650 nm": 45}, "permittivity_at_633_nm": {"ε1": 8.1, "ε2": 16}, "dip_in_reflectance": {"wavelength_nm": 650, "reflectance_percent": 45}, "interband_ε2": {"0.5 eV": 47, "0.75 eV": 37, "1 eV": 27, "1.25 eV": 21, "1.5 eV": 16, "2 eV": 17, "3 eV": 14, "5 eV": 8.0}, "colour_CIELAB": {"L*": 75, "a*": -3, "b*": -1, "C*": 3}, "sunlight_absorbed_by_an_opaque_piece_percent": 49, "daylight_through_a_10_nm_film_percent": 24, "width_of_hyperbolic_range_eV": 0.0, "absorption_of_a_small_sphere_in_water_um2_per_um3": {"400 to 700 nm": 14, "700 to 1350 nm": 6.6}, "mean_interband_ε2_from_800_to_2500_nm": 28}, "ground_state": {"method": "r²SCAN", "program": "dft", "energy_above_hull_meV_per_atom": 22, "magnetic_order": "none"}, "notes_on_the_results": {"notes": ["The free electrons' plasma energy is 2.70 eV (2.9 along a, 3.0 along b and 2.1 along c). The plasmon is given for light polarised along b, where the crystal conducts best. That polarisation's ε₁ first rises through zero at 1.64 eV, but with an ε₂ of 15 that is too damped to count as a plasmon. The lowest zero that is sharp, or has little loss, is the plasmon at 13.74 eV.", "Up to 8 eV, the mean ε₂ of the transitions between bands has a local peak of 19 at 2.3 eV. For light polarised along b, the ε₂ of the transitions between bands is already over 1 at 0.3 eV, the lowest energy that is looked at, so no onset is given. A clear window, in which it stays under 1 just above the plasmon, is looked for only where the plasmon lies under 5 eV.", "At 633 nm, depending on the polarisation, it reflects 48% along a, 40% along b and 48% along c, a contrast of 8 points.", "The absorption of a small sphere of it in water has no strong, clear peak between 0.5 and 5 eV, but rises to 63 μm² per μm³ by 5 eV. The sphere's plasmon needs ε₁ near −3.5 and a small ε₂.", "From 2.63 eV to 3.97 eV, ε₁ is negative for one polarisation and positive for another, and that is the widest of several such stretches. But to count as hyperbolic it has to be larger in size than ε₂ in both, and no such range is 0.05 eV wide. Within that stretch it comes nearest at 2.80 eV, where ε is 0.62 + 16i along a, 1.7 + 16i along b and −1.3 + 14i along c."]}, "run_times": {"this_property": ["r²SCAN single point with independent-particle optics (11 atoms, 256 k-points, 128-point k-mesh for the optics, 167 bands, k·p interpolation between the k-points): 2.6 min on 4 vCPUs (AMD EPYC)."]}}